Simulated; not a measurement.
{"formula": "CaPtZn2", "space_group": "Cmcm", "property": "orbital make-up of the electronic states", "method": {"name": "r²SCAN, with Löwdin's projections of the states", "program": "our DFT code", "known_error": "In our tests on 61 crystals, our DFT code and VASP agreed within 0.05 eV on a centre and 1 point on a share nine times in ten, but another choice of orbitals often changes a share by 10 to 60% of itself, and typically moves a centre by 0.1 eV, or by 0.3 for an early metal's d and 0.7 for a metal's p."}, "notes": ["Our DFT code projects the states on free atoms' orbitals, made orthogonal by Löwdin's method, and our own script averages over energy, so counts and shares are approximate.", "A shell's centre is the mean energy of the middle 80% of its filled states, over all its element's atoms, and its marks are the means around their 10% and 90% points. Its count includes its share of the bonds, so a formally empty shell has one too.", "In our tests against measurement (in arXiv:1505.05245 and arXiv:2007.11150), r²SCAN put the d states of Zn and Cd 1.6 to 3.2 eV too high.", "Energies are from the Fermi level, and states are counted down to −12 eV, or −17 for Zn 3d. A shell may have gaps between its marks, so its centre is a mean and needn't be a level. Weight in a distant band can pull a mark far out, and the centre too.", "Densities of states are of both spins, and are converged to about 5%, except beside narrow peaks and in dips. Those at the Fermi level are averaged over about 0.1 eV, so beside a steep edge they take in its tail.", "The empty d shell of Ca is projected on for the shares, and not for the counts.", "The d shell of Ca is wide enough to take in part of the neighbours' states, so its weight at the Fermi level can be too high.", "These states are calculated without spin–orbit coupling, which would split Pt 5d."], "caution": "Some of these results are doubtful; see the notes after them.", "structure": {"cell": {"a": 4.259, "b": 10.055, "c": 7.047}, "sites": [["Ca", "4c", 0, 0.0723, 0.25], ["Pt", "4c", 0, 0.7853, 0.25], ["Zn", "8f", 0, 0.3574, 0.0594]], "relaxed_in": "r²SCAN", "starting_structure": "a guess, made by putting other elements into a structure that a learned potential had relaxed, and scaling its cell"}, "values": {"filled_shells": {"Pt 5d": {"electrons_per_atom": 9.5, "centre_eV": -3.36, "lower_mark_eV": -5.1, "upper_mark_eV": -2.2}, "Zn 3d": {"electrons_per_atom": 10.0, "centre_eV": -7.38, "lower_mark_eV": -7.7, "upper_mark_eV": -7.0}}, "states_at_the_fermi_level_per_eV_per_atom": 0.5, "mean_states_per_eV_per_atom_in_ranges_from_the_fermi_level": {"−1.5 to 0 eV": 0.34, "−0.3 to 0 eV": 0.36, "0 to 0.3 eV": 0.52, "0 to 1.5 eV": 0.47}, "shares_at_the_fermi_level_percent": {"Ca 3d": 26, "Pt 5d": 9, "Zn 3d": 1, "the rest": 64}, "states_at_the_fermi_level_per_eV_per_atom_of_its_element": {"Ca 3d": 0.52, "Pt 5d": 0.18, "Zn 3d": 0.007}}, "ground_state": {"method": "r²SCAN", "program": "our DFT code", "energy_above_hull_meV_per_atom": 26, "magnetic_order": "none"}, "notes_on_the_results": {"notes": ["Within 1.5 eV of the Fermi level the density of states, per eV and atom and averaged over about 0.1 eV, is highest (0.54) at +0.10 eV. Within 1.5 eV of the Fermi level it is lowest (0.28) at −0.30 eV.", "The rest of the states lies in shells that aren't named, such as most elements' outer s, or in no orbital, as between the atoms. At the Fermi level it is so large that the named shells are a poor description. Most metals' empty p shells aren't projected on, so their neighbours' counts and shares take in part of that weight.", "The remaining notes are on the crystal's structure and ground state.", "Another structure of this formula, one from OQMD in space group Pnma, lies 24 meV per atom below the crystal."]}, "run_times": {"this_property": ["Our DFT code, r²SCAN single point with density of states, 2 runs (8 atoms, 405 k-points, 2,890-point k-mesh for the density of states): 23 to 29 s each on 16 vCPUs.", "Of these, the runs added for the analysis of the shells (methods run: r²SCAN) used 7.7 vCPU-minutes.", "Of these, the runs added for the analysis of the Fermi level (methods run: r²SCAN) used 6.1 vCPU-minutes.", "A calculation may also rest on runs that weren't added for it."]}}